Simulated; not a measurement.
{"formula": "BaPd3Si2", "space_group": "C2/m", "property": "band gap", "method": {"name": "HSE06, without phonons or spin–orbit coupling", "program": "dft", "known_error": "In our tests HSE06 closed several narrow gaps, of up to 0.3 eV, and an optical one of 0.75 eV. A zero can also be false where the real crystal has a lower symmetry."}, "values": {"band_gap_eV": 0.0}, "structure": {"cell": {"a": 15.189, "b": 4.162, "c": 7.806, "beta": 111.85}, "sites": [["Ba", "4i", 0.1671, 0, 0.0741], ["Pd", "4i", 0.0312, 0, 0.3374], ["Pd", "4i", 0.3207, 0, 0.5783], ["Pd", "4i", 0.4054, 0, 0.3255], ["Si", "4i", 0.1671, 0, 0.6111], ["Si", "4i", 0.4835, 0, 0.8336]], "relaxed_in": "r²SCAN", "starting_structure": "a calculated one from the Alexandria database"}, "ground_state": {"method": "r²SCAN", "program": "dft", "energy_above_hull_meV_per_atom": 60, "band_gap_eV": 0.0, "magnetic_order": "none"}, "run_times": {"this_property": ["HSE06 single point with band energies (12 atoms, 80 k-points, bands at 11 k-points): 40 s on 16 vCPUs (AMD EPYC)."]}}